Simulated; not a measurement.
{"formula": "NaCdAs", "space_group": "Pnma", "property": "point defect", "of": {"defect": "Li on Cd's site"}, "method": {"name": "r²SCAN supercell at one k-point, searched from several starting structures in PBEsol, corrected for its size, and set against HSE06's band edges", "program": "VASP 6.6.1, with our DFT code for the band edges and the permittivity, and pydefect 0.10.1 for the correction", "known_error": "Twenty-four acceptors' levels were 0.26 eV from measured ones on average, and mostly too deep; formation energies were 0.5 eV off for Schottky and Frenkel pairs, nearly all in halides, and a like calculation of neutral oxygen vacancies was 0.8 eV off; those tests had no host whose gap r²SCAN closes."}, "notes": ["Charges from +1 to −1 were calculated, in a supercell of 48 atoms whose images lie 11.1 Å apart. There, at one mean-value k-point, away from Γ, VASP relaxed eight defect structures with PBEsol, and then, with r²SCAN, the best at each charge that the defect held. A relaxation stops, often at its first step in the second functional, once it is predicted to gain under 4 meV more in the first or 8 meV in the second, and that gain is counted. One that runs out of steps may have up to 50 meV left. The size correction (after Kumagai and Oba) uses a static permittivity of 22, from our DFT code's perturbation theory with r²SCAN. That functional gives this crystal a direct gap of only 0.09 eV, so the permittivity is a rough one, from a coarse k-mesh that avoids the points of high symmetry.", "Aligned by the mean electrostatic potential, HSE06's valence-band top lies 0.16 eV below r²SCAN's, and its conduction-band bottom 0.01 eV below r²SCAN's, whose gap is 0.08 eV with the supercell's settings. Unless it is said below, a deep level stays put while those edges move, so its depth changes by that edge's shift.", "Only the nearest neighbours are listed, so longer bonds may be left out."], "caution": "The crystal's structure or ground state is in some doubt; see the notes after the results.", "values": {"host_band_gap_eV": 0.23, "stable_charges": [0, -1], "transition_levels": [{"charges": "0/-1", "above_valence_band_eV": 0.02, "below_conduction_band_eV": 0.22, "kind": "shallow acceptor"}], "formation_energy_with_fermi_level_at_valence_band_top_eV": {"0": 0.15, "-1": 0.17}, "formation_energy_with_fermi_level_in_mid_gap_eV": 0.05, "growth_for_these_energies": {"favours_the_defect": "most", "chemical_potentials_from_elements_at_0_K_eV": {"Li": -0.95, "Cd": -0.49}, "in_equilibrium_with": ["solid Li₃As from the Materials Project", "solid Na₅As₄ from the Materials Project", "solid Na₂LiAs from OQMD"]}}, "structure": {"cell": {"a": 7.549, "b": 4.461, "c": 8.071}, "sites": [["Na", "4c", 0.018, 0.25, 0.1741], ["Cd", "4c", 0.1507, 0.25, 0.5749], ["As", "4c", 0.2782, 0.25, 0.8912]], "relaxed_in": "r²SCAN", "starting_structure": "a measured one from the Crystallography Open Database"}, "ground_state": {"method": "r²SCAN", "program": "our DFT code", "energy_above_hull_meV_per_atom": 0, "magnetic_order": "none"}, "notes_on_the_results": {"notes": ["The level (0/−1) is shallow: no deeper state of its hole was found by a search that began in PBEsol, and a hydrogen-like model with a calculated band mass of 0.67 free-electron masses binds it by roughly 0.019 eV.", "At a charge of −1, it has 4 As at 2.67 to 2.79 Å, 2 Na at 3.19 to 3.23 Å and 1 Cd at 3.21 Å, where Cd had 4 As at 2.73 to 2.82 Å, 2 Na at 3.27 Å and 1 Cd at 3.41 Å.", "With the Fermi level less than 0.07 eV below the conduction-band bottom its energy is below zero, so it would form until it had pushed the Fermi level back.", "The remaining notes are on the crystal's structure and ground state.", "Learned potentials relaxed some other structures of this formula and put them higher, and DFT didn't calculate them, so one may still be lower.", "In r²SCAN, a gap as narrow as this crystal's is often half the real one, or less."]}, "run_times": {"this_property": ["Our DFT code, r²SCAN single point (12 atoms, 45 k-points): 13 s on 4 vCPUs (AMD EPYC).", "Our DFT code, HSE06 single point (12 atoms, 54 k-points): 41 s on 16 vCPUs (AMD EPYC).", "Our DFT code, HSE06 single point with band energies, 2 runs (12 atoms, 54 k-points, bands at 4 k-points): 80 to 98 s each on 16 vCPUs (AMD EPYC).", "Our DFT code, r²SCAN single point with band energies (12 atoms, 72 k-points, bands at 4 k-points): 19 s on 4 vCPUs (Intel Xeon).", "Our DFT code, r²SCAN DFPT permittivity and Born charges with their ground state (12 atoms, 45 k-points): 3.4 min on 16 vCPUs (AMD EPYC).", "Our DFT code, r²SCAN DFPT Γ-point phonons with their ground state (12 atoms, 45 k-points): 11 min on 16 vCPUs (AMD EPYC).", "pydefect, finite-size charge corrections, 7 runs: 2 to 3 s each on 4 vCPUs, summing to 15 s.", "Its runs, timed or not, include those on the perfect crystal, and any on an element, but not those behind its hull of competing phases."]}}